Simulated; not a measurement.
{"formula": "RuC4O4", "space_group": "Ibam", "property": "band gap under pressure", "method": {"name": "r²SCAN+rVV10, from cells of slightly less and more volume with the shape and atoms relaxed, at 0 K", "program": "dft", "known_error": "In our tests of r²SCAN on nine mostly stiff crystals without moments, the gap's dE/d ln V was on average 1.0 eV from the measured one and its dE/dP 7 meV per GPa, though a soft crystal's error per GPa can be many times that."}, "notes": ["Its molecules, chains or layers are only weakly bound to one another, so the modulus, and any slope per GPa, is rough.", "The remaining notes are on the crystal's structure and ground state.", "The gap in r²SCAN+rVV10 is typically 20 to 30% too narrow, by our tests."], "caution": "Some of these results are doubtful; see the notes after them.", "structure": {"cell": {"a": 6.768, "b": 13.975, "c": 5.726}, "sites": [["Ru", "4c", 0, 0, 0], ["C", "8j", 0.1211, 0.1257, 0], ["C", "8j", 0.2578, 0.9403, 0], ["O", "8j", 0.0904, 0.4045, 0], ["O", "8j", 0.1923, 0.1998, 0]], "relaxed_in": "r²SCAN+rVV10", "starting_structure": "a calculated one from the Materials Project"}, "values": {"gap_slope_with_pressure_meV_per_GPa": null, "gap_slope_with_log_volume_eV": null, "least_direct_gap_slope_with_log_volume_eV": 1.09, "hydrostatic_bulk_modulus_GPa": 13.6}, "ground_state": {"method": "r²SCAN+rVV10", "program": "dft", "energy_above_hull_meV_per_atom": 230, "band_gap_eV": 2.45, "magnetic_order": "none"}, "notes_on_the_results": {"notes": ["With 2% less and more volume (steps of 0.02 in ln V), and the shape and atoms relaxed, the pressure changes by +0.30 and −0.24 GPa, which is a bulk modulus of 13.6 GPa. Each 1% of volume changes a by 0.43%, b by 0.41% and c by 0.16%.", "The r²SCAN+rVV10 gap changes by −25 meV when squeezed and by 0 meV when stretched. Those make no single slope. The squeezed side alone gives a dE/d ln V of 1.23 eV and the stretched side 0.00, and neither counts as a result.", "The least direct gap changes by −22 meV when squeezed and by +22 meV when stretched, so its dE/d ln V is 1.09 eV and its dE/dP is −80.0 meV per GPa.", "In this method a strain lowers the structure's energy, so it is mechanically unstable, and these results are for it with its symmetry kept."]}, "run_times": {"this_property": ["r²SCAN+rVV10 relaxation in a fixed cell, 6 runs (18 atoms, 147 k-points): from 8 s (1 step) to 17 s (4 steps) on 16 vCPUs (AMD EPYC), summing to 71 s.", "r²SCAN+rVV10 single point with band energies, 3 runs (18 atoms, 32 k-points, bands at 49 k-points): 6 to 8 s each on 16 vCPUs (AMD EPYC), summing to 22 s.", "Together these used 25 vCPU-minutes."]}}